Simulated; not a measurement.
{"series": "The intrinsic stacking fault on (1 1 1) in zinc-blende GaSb, by normal strain", "what_changes": "the normal strain", "about": "These values are gathered from the members' own records, and the series may have further members that aren't given here. A pair of members is compared in the methods that have both. The methods disagree on it if two put it in opposite orders, each by more than any stated margin, and it's otherwise too close to tell if one is within that margin. Signs are counted likewise. A percentage is null where the mean size is within the margin. Agreement between methods doesn't show that they're right.", "quantities": [{"quantity": "the fault's energy, in mJ/m²", "methods_and_checks": [{"for": ["−3% of normal strain", "+3% of normal strain"], "about": "r²SCAN relaxed a member in the DFT code, with plane waves and PAW, and any other functional is a single point on that structure, scaled to its own volume but for HSE06 and TASK. The strain lies along the normal, with the plane's lattice held. Every functional's energy is at r²SCAN's constant normal stress, and counts the work done against that, which is most of the strain's effect, so their agreement on it says little. Against measured intrinsic, I2 and single Shockley faults in 20 semiconductors, the median error was 10% (6 mJ/m²) in r²SCAN, 11% in HSE06, 18% in PBEsol and 29% in LDA. r²SCAN missed by a factor of 1.7 to 4.6 in ZnO, where it was low, and in GaN, InN, BeO, ZnS and ZnSe, where it was high. Other stackings' energies weren't checked. The effect of strain or of carriers hasn't been checked against measurements."}, {"for": ["none"], "about": "r²SCAN relaxed a member in the DFT code, with plane waves and PAW, and any other functional is a single point on that structure, scaled to its own volume but for HSE06 and TASK. Against measured intrinsic, I2 and single Shockley faults in 20 semiconductors, the median error was 10% (6 mJ/m²) in r²SCAN, 11% in HSE06, 18% in PBEsol and 29% in LDA. r²SCAN missed by a factor of 1.7 to 4.6 in ZnO, where it was low, and in GaN, InN, BeO, ZnS and ZnSe, where it was high. Other stackings' energies weren't checked."}], "members": [{"member": "−3% of normal strain", "r2SCAN": 64.8, "HSE06": 56.7, "PBEsol": 59.3, "LDA": 61.5}, {"member": "none", "r2SCAN": 48.8, "HSE06": 43.8, "PBEsol": 45.9, "LDA": 48.0}, {"member": "+3% of normal strain", "r2SCAN": 39.2, "HSE06": 35.9, "PBEsol": 38.9, "LDA": 40.9}], "agreement": {"margin": 2.0, "all methods": {"on_each_member's_sign": {"agree": 3, "disagree": 0}, "on_each_pair's_order": {"agree": 3, "disagree": 0}}, "HSE06 against r2SCAN": {"on_each_member's_sign": {"agree": 3, "disagree": 0}, "on_each_pair's_order": {"agree": 3, "disagree": 0}, "mean_difference": -5.47, "mean_absolute_difference_as_percent_of_the_mean_size": 10.7, "mean_absolute_difference_in_changes_between_members_as_percent_of_their_mean_size": 18.7}, "PBEsol against r2SCAN": {"on_each_member's_sign": {"agree": 3, "disagree": 0}, "on_each_pair's_order": {"agree": 3, "disagree": 0}, "mean_difference": -2.9, "mean_absolute_difference_as_percent_of_the_mean_size": 5.7, "mean_absolute_difference_in_changes_between_members_as_percent_of_their_mean_size": 20.3}, "LDA against r2SCAN": {"on_each_member's_sign": {"agree": 3, "disagree": 0}, "on_each_pair's_order": {"agree": 3, "disagree": 0}, "mean_difference": -0.8, "mean_absolute_difference_as_percent_of_the_mean_size": 3.8, "mean_absolute_difference_in_changes_between_members_as_percent_of_their_mean_size": 19.5}}}, {"quantity": "the narrowing of the gap in the repeated cell, in eV", "methods_and_checks": [{"for": ["−3% of normal strain", "+3% of normal strain"], "about": "Repeating the fault confines an edge that it doesn't bind, which lessens a narrowing or makes it negative. A lone fault has no such part. r²SCAN relaxed a member in the DFT code, with plane waves and PAW, and any other functional is a single point on that structure, scaled to its own volume but for HSE06 and TASK. Against 12 measured falls of an exciton's energy at stacking faults, HSE06's narrowing had a median error of 23% (0.03 eV). It was within 15% for six of seven faults in 4H-SiC and 78% too large for the (4,1) fault, and 31 to 52% too small in GaN, ZnO and GaAs. Other boundaries' levels weren't checked. Cells half as long again moved five narrowings by 0.02 eV (14%) on average, and more than doubled 3C-SiC's, which is polar. The effect of strain or of carriers hasn't been checked against measurements."}, {"for": ["none"], "about": "Repeating the fault confines an edge that it doesn't bind, which lessens a narrowing or makes it negative. A lone fault has no such part. r²SCAN relaxed a member in the DFT code, with plane waves and PAW, and any other functional is a single point on that structure, scaled to its own volume but for HSE06 and TASK. Against 12 measured falls of an exciton's energy at stacking faults, HSE06's narrowing had a median error of 23% (0.03 eV). It was within 15% for six of seven faults in 4H-SiC and 78% too large for the (4,1) fault, and 31 to 52% too small in GaN, ZnO and GaAs. Other boundaries' levels weren't checked. Cells half as long again moved five narrowings by 0.02 eV (14%) on average, and more than doubled 3C-SiC's, which is polar."}], "members": [{"member": "−3% of normal strain", "HSE06": 0.104, "r2SCAN": 0.091, "TASK": 0.099}, {"member": "none", "HSE06": 0.005, "r2SCAN": 0.013, "TASK": 0.01}, {"member": "+3% of normal strain", "HSE06": 0.009, "r2SCAN": 0.007, "TASK": 0.006}], "agreement": {"margin": 0.01, "all methods": {"on_each_member's_sign": {"agree": 1, "disagree": 0, "too_close_to_tell": 2}, "on_each_pair's_order": {"agree": 2, "disagree": 0, "too_close_to_tell": 1}}, "r2SCAN against HSE06": {"on_each_member's_sign": {"agree": 1, "disagree": 0, "too_close_to_tell": 2}, "on_each_pair's_order": {"agree": 2, "disagree": 0, "too_close_to_tell": 1}, "mean_difference": -0.00233, "mean_absolute_difference_as_percent_of_the_mean_size": 19.5, "mean_absolute_difference_in_changes_between_members_as_percent_of_their_mean_size": 21.2}, "TASK against HSE06": {"on_each_member's_sign": {"agree": 1, "disagree": 0, "too_close_to_tell": 2}, "on_each_pair's_order": {"agree": 2, "disagree": 0, "too_close_to_tell": 1}, "mean_difference": -0.001, "mean_absolute_difference_as_percent_of_the_mean_size": 11.0, "mean_absolute_difference_in_changes_between_members_as_percent_of_their_mean_size": 10.1}}}]}